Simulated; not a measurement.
{"material": "amorphous Sc₀.₆Zr₀.₄O₁.₄₆N₀.₁₆ on GaN", "family": "amorphous insulators on GaN and silicon carbide", "design": {"channel": "GaN", "host": "Sc", "guest": "Zr", "share": 0.4, "nitrogen": 0.1}, "what": "one cell of amorphous Sc₀.₆Zr₀.₄O₁.₄₆N₀.₁₆", "formula": "Sc24Zr16N6O59", "method": "Quenched from the melt with the learned potential PET-MAD, which also gave the vibrations, and relaxed with its cell in r²SCAN (our DFT code). The gap with vibrations is from one snapshot, so its difference from the gap at rest is noisy. A gap is at Γ. It passes over one filled level for every 20 anions, and up to as many empty ones that are spread over fewer than ten atoms. The optical permittivity is from r²SCAN in VASP.", "check_against_measurements": {"summary": "Barriers for holes were compared with 18 photoemission values from three groups, mostly of simple oxides on GaN. A change of insulator within one group's values was 0.63 eV off, against 1.03 eV for predicting no change, but among the metal oxides alone it was hardly better than predicting no change. Barriers for electrons failed the same check (1.6 eV off, no better than no change), and oxynitrides, the interface's own dipole and the other properties are unchecked.", "properties": {"barrier for holes": {"bar": "missed, with an error in a change of 0.63 eV, where 0.5 was allowed and predicting no change gives 1.03", "least_change_taken_as_resolved": "0.65 eV"}}, "failed": {"barrier for electrons": "an error in a change of 1.63 eV, against a bar of 0.50 and 1.60 for predicting no change"}}, "known_limit": "Against 12 measured cases on GaN and SiC, ten of this method's conduction edges were within about 0.8 eV, as often high as low. MgO's was about 3 eV too low, and that of an oxide of Al and Ti 1.5 eV too high. So a change in the barrier for electrons between insulators was no better than predicting none.", "caveats": ["By our own rule, a cell is partly crystallised if its cations' strongest Bragg peak is over half a perfect crystal's. Glassy ones have 0.15 to 0.4 of it, and some lie between.", "The hybrid's gaps of these glasses can miss those of real films by about 2 eV either way. Silica's is 9.9 eV against a measured 8.9 (Afanas'ev and Stesmans, 2000), and MgO's barriers on GaN are 2.3 eV for holes and 0.1 for electrons, against a measured 1.2 and 2.8 (Supardan and colleagues, 2019)."], "quench_ps": 13.8, "partly_crystallised": false, "density_g_cm3": 4.425, "optical_permittivity_zz": 4.597, "gap_ev": {"r2scan": 3.599, "hse06": 4.499, "dielectric_dependent_pbe0": 4.985, "dielectric_dependent_pbe0_with_vibrations": 4.821}, "cations": {"Sc": {"anions_around": 6.167, "median_bond_angstrom": 2.136}, "Zr": {"anions_around": 6.125, "median_bond_angstrom": 2.108}}, "largest_force_left_ev_angstrom": 0.158, "structure_from_learned_potential": {"lattice_angstrom": [[10.995, 0.0, 0.0], [0.0, 10.995, 0.0], [0.0, 0.0, 10.995]], "sites_fractional": [["O", 0.4726, 0.7449, 0.9478], ["O", 0.9712, 0.2066, 0.3895], ["O", 0.2949, 0.7002, 0.6226], ["O", 0.6682, 0.4291, 0.3271], ["O", 0.6506, 0.9547, 0.3054], ["O", 0.2881, 0.0814, 0.0325], ["Zr", 0.0332, 0.0652, 0.506], ["Zr", 0.2544, 0.8678, 0.5436], ["Sc", 0.892, 0.1189, 0.2395], ["O", 0.6768, 0.2981, 0.8158], ["Sc", 0.6756, 0.6269, 0.0911], ["O", 0.4546, 0.9786, 0.888], ["N", 0.0728, 0.8721, 0.5918], ["Zr", 0.6716, 0.3461, 0.1609], ["Zr", 0.2766, 0.5894, 0.4712], ["O", 0.0214, 0.9138, 0.9697], ["Sc", 0.7554, 0.1399, 0.9063], ["Zr", 0.1584, 0.7447, 0.2459], ["O", 0.9726, 0.73, 0.3592], ["O", 0.6472, 0.7356, 0.3802], ["Sc", 0.5675, 0.1158, 0.3479], ["Sc", 0.5896, 0.7233, 0.5471], ["Sc", 0.9741, 0.7123, 0.5409], ["O", 0.8869, 0.9421, 0.2079], ["N", 0.9334, 0.415, 0.8378], ["O", 0.932, 0.465, 0.3833], ["Sc", 0.1164, 0.7199, 0.9572], ["O", 0.019, 0.707, 0.1153], ["O", 0.0614, 0.1264, 0.1691], ["N", 0.1705, 0.5715, 0.3044], ["Sc", 0.047, 0.5399, 0.749], ["O", 0.9331, 0.3322, 0.6016], ["O", 0.5213, 0.6638, 0.1843], ["O", 0.8399, 0.8919, 0.7785], ["Zr", 0.8221, 0.3272, 0.4316], ["O", 0.2686, 0.4019, 0.4534], ["Sc", 0.0839, 0.3843, 0.515], ["N", 0.3154, 0.4288, 0.0821], ["O", 0.1822, 0.0013, 0.4147], ["Sc", 0.5485, 0.4428, 0.8319], ["O", 0.7402, 0.2094, 0.3083], ["O", 0.1255, 0.2841, 0.9558], ["O", 0.9379, 0.0791, 0.6674], ["Zr", 0.2569, 0.4082, 0.8793], ["Sc", 0.323, 0.2821, 0.593], ["Sc", 0.5937, 0.2207, 0.662], ["Sc", 0.6047, 0.879, 0.9159], ["O", 0.9974, 0.72, 0.8106], ["O", 0.2889, 0.7652, 0.3833], ["O", 0.2825, 0.2421, 0.2375], ["Zr", 0.3502, 0.8858, 0.0299], ["O", 0.6631, 0.0581, 0.7603], ["Sc", 0.4114, 0.5909, 0.0539], ["Zr", 0.784, 0.9785, 0.6218], ["O", 0.2694, 0.7075, 0.0932], ["O", 0.1465, 0.2011, 0.5681], ["O", 0.5716, 0.8076, 0.7267], ["O", 0.3941, 0.5444, 0.8563], ["N", 0.6943, 0.3526, 0.5617], ["O", 0.8078, 0.4885, 0.12], ["O", 0.7404, 0.9819, 0.0001], ["O", 0.4127, 0.0173, 0.3086], ["Sc", 0.3824, 0.7369, 0.7852], ["Sc", 0.7969, 0.427, 0.709], ["O", 0.6713, 0.5581, 0.7659], ["O", 0.8834, 0.5883, 0.6528], ["O", 0.5807, 0.4647, 0.0318], ["O", 0.2464, 0.8193, 0.8785], ["Zr", 0.5458, 0.4147, 0.471], ["O", 0.6326, 0.0697, 0.5384], ["Sc", 0.0414, 0.2401, 0.7498], ["Zr", 0.9497, 0.3457, 0.9998], ["O", 0.2167, 0.9092, 0.1686], ["Zr", 0.2006, 0.4085, 0.2175], ["O", 0.7404, 0.7387, 0.954], ["O", 0.47, 0.5832, 0.4897], ["O", 0.48, 0.8611, 0.5012], ["O", 0.4205, 0.1426, 0.6734], ["Zr", 0.9339, 0.5752, 0.2326], ["O", 0.9339, 0.1675, 0.9038], ["O", 0.1027, 0.5716, 0.5575], ["Sc", 0.0944, 0.093, 0.9923], ["O", 0.869, 0.9906, 0.4492], ["Zr", 0.8658, 0.8538, 0.0529], ["O", 0.7804, 0.7928, 0.5705], ["O", 0.4737, 0.2513, 0.4507], ["O", 0.3905, 0.2688, 0.8912], ["O", 0.4734, 0.3789, 0.6602], ["O", 0.7993, 0.7201, 0.1894], ["Sc", 0.5057, 0.9715, 0.6525], ["Sc", 0.7982, 0.7089, 0.7671], ["Zr", 0.2425, 0.0669, 0.2557], ["Sc", 0.3295, 0.0937, 0.8271], ["O", 0.3328, 0.9313, 0.6898], ["Sc", 0.0255, 0.9176, 0.7737], ["O", 0.5049, 0.896, 0.1172], ["O", 0.5387, 0.2235, 0.1687], ["O", 0.145, 0.077, 0.8089], ["O", 0.1466, 0.5539, 0.9038], ["Zr", 0.5128, 0.8361, 0.2947], ["Sc", 0.7972, 0.8426, 0.3449], ["O", 0.8015, 0.2414, 0.0768], ["Sc", 0.3852, 0.2478, 0.0769], ["N", 0.1783, 0.3815, 0.7105], ["O", 0.0333, 0.4338, 0.1453]]}, "structure_after_r2scan": {"lattice_angstrom": [[11.036, 0.392, -0.053], [0.392, 11.111, 0.195], [-0.053, 0.195, 10.932]], "sites_fractional": [["O", 0.4789, 0.7078, 0.9414], ["O", 0.979, 0.2121, 0.3862], ["O", 0.3479, 0.7046, 0.6233], ["O", 0.6764, 0.4347, 0.3271], ["O", 0.6578, 0.9597, 0.3113], ["O", 0.2787, 0.0334, 0.0449], ["Zr", 0.0437, 0.0762, 0.5137], ["Zr", 0.2508, 0.8678, 0.5427], ["Sc", 0.8952, 0.0942, 0.2674], ["O", 0.6603, 0.3286, 0.8154], ["Sc", 0.631, 0.6824, 0.0702], ["O", 0.4549, 0.9437, 0.8847], ["N", 0.0742, 0.8931, 0.5961], ["Zr", 0.6792, 0.3697, 0.1534], ["Zr", 0.272, 0.5792, 0.4828], ["O", 0.0217, 0.8982, 0.9713], ["Sc", 0.7646, 0.1667, 0.9161], ["Zr", 0.1687, 0.7279, 0.2421], ["O", 0.9564, 0.71, 0.3661], ["O", 0.6321, 0.7411, 0.3946], ["Sc", 0.5814, 0.1312, 0.3211], ["Sc", 0.5393, 0.7078, 0.5437], ["Sc", 0.9922, 0.7268, 0.5502], ["O", 0.8861, 0.9231, 0.2172], ["N", 0.922, 0.4082, 0.8375], ["O", 0.9344, 0.4622, 0.3867], ["Sc", 0.1225, 0.7153, 0.9494], ["O", 0.0196, 0.7014, 0.1208], ["O", 0.0663, 0.0716, 0.183], ["N", 0.2382, 0.569, 0.2956], ["Sc", 0.0405, 0.536, 0.7616], ["O", 0.9259, 0.3401, 0.6055], ["O", 0.4817, 0.6965, 0.1824], ["O", 0.8357, 0.8942, 0.7673], ["Zr", 0.8233, 0.327, 0.4278], ["O", 0.2481, 0.393, 0.46], ["Sc", 0.0694, 0.3917, 0.5186], ["N", 0.328, 0.3995, 0.0987], ["O", 0.204, 0.0152, 0.4257], ["Sc", 0.5297, 0.4698, 0.7953], ["O", 0.7505, 0.212, 0.3043], ["O", 0.1187, 0.27, 0.9875], ["O", 0.932, 0.0918, 0.6655], ["Zr", 0.2479, 0.3851, 0.9068], ["Sc", 0.3043, 0.286, 0.6137], ["Sc", 0.5897, 0.2242, 0.6763], ["Sc", 0.6377, 0.9261, 0.8994], ["O", 0.0379, 0.7263, 0.7834], ["O", 0.1876, 0.7447, 0.4308], ["O", 0.2663, 0.2187, 0.2416], ["Zr", 0.3764, 0.8457, 0.041], ["O", 0.6689, 0.0798, 0.779], ["Sc", 0.4026, 0.5629, 0.0626], ["Zr", 0.7914, 0.9927, 0.6101], ["O", 0.2612, 0.6987, 0.0785], ["O", 0.1395, 0.2073, 0.583], ["O", 0.5836, 0.8343, 0.692], ["O", 0.3769, 0.5089, 0.8787], ["N", 0.6936, 0.3397, 0.5615], ["O", 0.8224, 0.4863, 0.1132], ["O", 0.7614, 0.0017, 0.0022], ["O", 0.4368, 0.0448, 0.2525], ["Sc", 0.4003, 0.7823, 0.7846], ["Sc", 0.791, 0.4381, 0.7005], ["O", 0.6314, 0.5877, 0.6996], ["O", 0.8757, 0.5997, 0.6674], ["O", 0.5829, 0.5, 0.051], ["O", 0.2566, 0.8236, 0.885], ["Zr", 0.5466, 0.4066, 0.4612], ["O", 0.6328, 0.0767, 0.5398], ["Sc", 0.0318, 0.2407, 0.7554], ["Zr", 0.9518, 0.3637, 0.0125], ["O", 0.3018, 0.8604, 0.2299], ["Zr", 0.2122, 0.3967, 0.2367], ["O", 0.7378, 0.7607, 0.9332], ["O", 0.4569, 0.5728, 0.4614], ["O", 0.4428, 0.8749, 0.4694], ["O", 0.4208, 0.145, 0.6768], ["Zr", 0.9217, 0.578, 0.2317], ["O", 0.9386, 0.1622, 0.9037], ["O", 0.1022, 0.5657, 0.5725], ["Sc", 0.0895, 0.0805, 0.9965], ["O", 0.882, 0.0091, 0.4395], ["Zr", 0.8669, 0.8488, 0.0614], ["O", 0.8091, 0.8135, 0.5538], ["O", 0.4815, 0.2569, 0.4204], ["O", 0.3679, 0.2276, 0.912], ["O", 0.4604, 0.3833, 0.6487], ["O", 0.7815, 0.7195, 0.1835], ["Sc", 0.4946, 0.9844, 0.6056], ["Sc", 0.7628, 0.7307, 0.7331], ["Zr", 0.2433, 0.0438, 0.2467], ["Sc", 0.3246, 0.0686, 0.8318], ["O", 0.3343, 0.9407, 0.6831], ["Sc", 0.0217, 0.9213, 0.7766], ["O", 0.5599, 0.8767, 0.0874], ["O", 0.561, 0.2363, 0.1509], ["O", 0.1413, 0.0714, 0.8151], ["O", 0.1208, 0.5327, 0.929], ["Zr", 0.5156, 0.8561, 0.2841], ["Sc", 0.7937, 0.8284, 0.3559], ["O", 0.8083, 0.2618, 0.069], ["Sc", 0.3929, 0.2134, 0.0974], ["N", 0.1742, 0.3739, 0.7301], ["O", 0.0475, 0.4419, 0.1645]]}, "run_times": ["r²SCAN and HSE06 on the channel's crystal in our DFT code (4 atoms): 11 s on 16 vCPUs (Intel Xeon).", "melt, quench and vibrations of the glass with PET-MAD, 6 runs (105 atoms): 2,000 to 2,181 s each on 4 vCPUs (AMD EPYC).", "r²SCAN relaxation of the glass in our DFT code, 6 runs (105 atoms): 146 to 685 s each on 16 vCPUs (AMD EPYC, Intel Xeon).", "levels of the glass in our DFT code, once with HSE06 and twice with dielectric-dependent PBE0, 6 runs (105 atoms): 254 to 1,085 s each on 16 vCPUs (AMD EPYC, Intel Xeon).", "melt and quench of the insulator on the channel with PET-MAD, 10 runs (289 atoms): 941 to 1,762 s each on 16 vCPUs (AMD EPYC, Intel Xeon).", "r²SCAN relaxation of the stack in our DFT code, 10 runs (379 atoms): 388 to 1,444 s each on 16 vCPUs (AMD EPYC, Intel Xeon)."]}